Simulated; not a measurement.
{"material": "GeSe on GeH", "family": "stacked monolayers of unlike semiconductors", "design": {"first": "GeH", "second": "GeSe"}, "what": "The band offsets of one monolayer on another. The barrier for an electron is the second sheet's conduction edge less the first's, and for a hole the first's valence edge less the second's. Where a sheet's two faces are of different elements, the one named last faces the other sheet. A polar sheet's free structure may be given either way up. No sheet's stability was tested. Structures are Cartesian, in Å.", "method": "Each free sheet is relaxed in r²SCAN+rVV10 within its structure type, after a rough relaxation in PBEsol. Its band edges against the vacuum are HSE06's, with r²SCAN's shift by spin–orbit coupling. A slightly strained common cell, relaxed in r²SCAN+rVV10, adds the dipole that joining makes. It stands for a twisted or incommensurate stack, on which the spacing and binding depend. The sheets' mixing of states and screening of each other are left out, as are excitons, and an alloy is one ordered cell. All is in VASP, without spin polarisation.", "check_against_measurements": {"summary": "No barrier for electrons was scored against a measurement in this family. Five between dichalcogenides of Mo, W or Pt were missed by 0.07 eV on average (Baranowski 2017, Li 2021, Catanzaro 2023, Zhao 2024, Zhang 2025). The one that was found for another sheet, from MoS₂ into BN, is converted from two measurements for holes that disagree (Xing 2020, Huberich 2026), and the calculation is 1.3 eV under their mean. The barrier for holes failed its check, mostly through doubtful measurements that it missed by up to 2.8 eV, as from WSe₂ into SnS₂ (Zribi 2019). It was 0.4 to 0.5 eV too small into BN from three dichalcogenides (Ulstrup 2019, Sushko 2020, Magorrian 2022), and 0.4 too large from MoSe₂ into PbI₂ (Xiao 2020). From WS₂ into GaS it is 0.97 eV, against 0.58 for stoichiometric GaS and 0.92 for a sulphur-poor film (Lu 2021). The least change below is a guess from those misses. No binding energy was checked.", "properties": {"barrier for electrons": {"bar": "unchecked", "least_change_taken_as_resolved": "0.6 eV"}}, "failed": {"barrier for holes": "an error in a change of 1.12 eV, against a bar of 0.35 and 1.07 for predicting no change, mostly through three doubtful measurements among nine"}}, "caution": "Some of these results are doubtful; see the notes after them.", "first": {"name": "GeH", "formula": "GeH", "structure_type": "a honeycomb capped on both sides", "edges_against_the_facing_vacuum_eV": {"r2SCAN": {"valence": -5.007, "conduction": -3.434}, "HSE06": {"valence": -5.224, "conduction": -3.176}, "HSE06_with_spin_orbit_shift": {"valence": -5.13, "conduction": -3.178}}, "edges_in_this_cell's_zone": ["Γ", "Γ"], "gap_eV": 1.952, "least_direct_gap_eV": 1.952, "vacuum_rise_from_far_to_facing_side_eV": -0.0, "before_relaxing": {"symbols": ["H", "Ge", "Ge", "H"], "cell": [[4.008, 0.0, 0.0], [-2.004, 3.47103, 0.0], [0.0, 0.0, 17.656641]], "positions": [[0.0, 0.0, 7.0], [0.0, 0.0, 8.51], [-0.0, 2.31402, 9.146641], [-0.0, 2.31402, 10.656641]]}, "relaxed": {"symbols": ["H", "Ge", "Ge", "H"], "cell": [[3.999243, 0.0, 0.0], [-1.999622, 3.463446, 0.0], [0.0, 0.0, 17.814581]], "positions": [[0.0, 0.0, 7.0], [0.0, 0.0, 8.537005], [0.0, 2.308964, 9.277576], [0.0, 2.308964, 10.814581]]}}, "second": {"name": "GeSe", "formula": "GeSe", "structure_type": "puckered, like black phosphorus", "edges_against_the_facing_vacuum_eV": {"r2SCAN": {"valence": -4.908, "conduction": -3.314}, "HSE06": {"valence": -5.065, "conduction": -3.193}, "HSE06_with_spin_orbit_shift": {"valence": -5.048, "conduction": -3.229}}, "edges_in_this_cell's_zone": ["0.55 Å⁻¹ from Γ", "0.65 Å⁻¹ from Γ"], "gap_eV": 1.819, "least_direct_gap_eV": 2.076, "vacuum_rise_from_far_to_facing_side_eV": -0.0, "before_relaxing": {"symbols": ["Ge", "Se", "Ge", "Se"], "cell": [[3.96, 0.0, 0.0], [0.0, 4.368, 0.0], [0.0, 0.0, 16.544]], "positions": [[0.0, 0.17472, 9.544], [1.98, 2.00928, 9.544], [1.98, 2.35872, 7.0], [0.0, -0.17472, 7.0]]}, "relaxed": {"symbols": ["Ge", "Se", "Ge", "Se"], "cell": [[3.786147, 0.0, 0.0], [0.0, 4.580577, 0.0], [0.0, 0.0, 16.58345]], "positions": [[0.0, 0.279277, 9.58345], [1.893074, 2.011011, 9.462981], [1.893074, 2.569566, 7.0], [0.0, 4.3013, 7.120468]]}}, "alignment": "type I, with both carriers lowest in GeSe", "barriers_from_first_into_second_eV": {"electron": -0.006, "hole": -0.127}, "stack": {"principal_strains": [[0.0107, -0.0096], [0.0099, -0.0104]], "spacing_A": 2.515, "rigid_binding_meV_per_A2": 11.51, "rise_of_second_sheet_by_the_dipole_eV": 0.045, "before_relaxing": {"symbols": ["H", "Ge", "Ge", "H", "H", "Ge", "Ge", "H", "H", "Ge", "Ge", "H", "H", "Ge", "Ge", "H", "H", "Ge", "Ge", "H", "H", "Ge", "Ge", "H", "H", "Ge", "Ge", "H", "H", "Ge", "Ge", "H", "H", "Ge", "Ge", "H", "H", "Ge", "Ge", "H", "H", "Ge", "Ge", "H", "H", "Ge", "Ge", "H", "H", "Ge", "Ge", "H", "H", "Ge", "Ge", "H", "H", "Ge", "Ge", "H", "Ge", "Se", "Ge", "Se", "Ge", "Se", "Ge", "Se", "Ge", "Se", "Ge", "Se", "Ge", "Se", "Ge", "Se", "Ge", "Se", "Ge", "Se", "Ge", "Se", "Ge", "Se", "Ge", "Se", "Ge", "Se", "Ge", "Se", "Ge", "Se", "Ge", "Se", "Ge", "Se", "Ge", "Se", "Ge", "Se", "Ge", "Se", "Ge", "Se", "Ge", "Se", "Ge", "Se"], "cell": [[11.941772, 0.0, 0.0], [2.292099, 17.416412, 0.0], [0.0, 0.0, 23.539031]], "positions": [[12.062494, 6.966565, 7.0], [12.062494, 6.966565, 8.537005], [10.052078, 5.805471, 9.277576], [10.052078, 5.805471, 10.814581], [10.011838, 3.483282, 7.0], [10.011838, 3.483282, 8.537005], [8.001422, 2.322189, 9.277576], [8.001422, 2.322189, 10.814581], [7.961182, -0.0, 7.0], [7.961182, -0.0, 8.537005], [8.242865, 16.255318, 9.277576], [8.242865, 16.255318, 10.814581], [12.183216, 13.93313, 7.0], [12.183216, 13.93313, 8.537005], [10.1728, 12.772036, 9.277576], [10.1728, 12.772036, 10.814581], [10.132559, 10.449847, 7.0], [10.132559, 10.449847, 8.537005], [8.122144, 9.288754, 9.277576], [8.122144, 9.288754, 10.814581], [8.081903, 6.966565, 7.0], [8.081903, 6.966565, 8.537005], [6.071487, 5.805471, 9.277576], [6.071487, 5.805471, 10.814581], [6.031247, 3.483282, 7.0], [6.031247, 3.483282, 8.537005], [4.020831, 2.322189, 9.277576], [4.020831, 2.322189, 10.814581], [3.980591, -0.0, 7.0], [3.980591, -0.0, 8.537005], [4.262274, 16.255318, 9.277576], [4.262274, 16.255318, 10.814581], [8.202625, 13.93313, 7.0], [8.202625, 13.93313, 8.537005], [6.192209, 12.772036, 9.277576], [6.192209, 12.772036, 10.814581], [6.151969, 10.449847, 7.0], [6.151969, 10.449847, 8.537005], [4.141553, 9.288754, 9.277576], [4.141553, 9.288754, 10.814581], [4.101312, 6.966565, 7.0], [4.101312, 6.966565, 8.537005], [2.090897, 5.805471, 9.277576], [2.090897, 5.805471, 10.814581], [2.050656, 3.483282, 7.0], [2.050656, 3.483282, 8.537005], [11.982013, 2.322189, 9.277576], [11.982013, 2.322189, 10.814581], [0.0, 0.0, 7.0], [0.0, 0.0, 8.537005], [12.223456, 16.255318, 9.277576], [12.223456, 16.255318, 10.814581], [4.222034, 13.93313, 7.0], [4.222034, 13.93313, 8.537005], [2.211618, 12.772036, 9.277576], [2.211618, 12.772036, 10.814581], [2.171378, 10.449847, 7.0], [2.171378, 10.449847, 8.537005], [12.102734, 9.288754, 9.277576], [12.102734, 9.288754, 10.814581], [12.390964, 14.506698, 13.955581], [12.565286, 11.957921, 14.07605], [13.004096, 11.603962, 16.539031], [3.608957, 11.957921, 16.418563], [6.420078, 14.506698, 13.955581], [6.5944, 11.957921, 14.07605], [7.033209, 11.603962, 16.539031], [9.579843, 11.957921, 16.418563], [10.018652, 11.603962, 13.955581], [10.192974, 9.055185, 14.07605], [10.631784, 8.701226, 16.539031], [13.178418, 9.055185, 16.418563], [4.047766, 11.603962, 13.955581], [4.222088, 9.055185, 14.07605], [4.660897, 8.701226, 16.539031], [7.207531, 9.055185, 16.418563], [7.64634, 8.701227, 13.955581], [7.820662, 6.15245, 14.07605], [8.259472, 5.798491, 16.539031], [10.806106, 6.15245, 16.418563], [11.244915, 5.798491, 13.955581], [11.419236, 3.249715, 14.07605], [11.858046, 2.895755, 16.539031], [2.462908, 3.249715, 16.418563], [1.675454, 8.701227, 13.955581], [1.849776, 6.15245, 14.07605], [2.288585, 5.798491, 16.539031], [4.835219, 6.15245, 16.418563], [5.274028, 5.798491, 13.955581], [5.44835, 3.249715, 14.07605], [5.88716, 2.895755, 16.539031], [8.433794, 3.249715, 16.418563], [8.872603, 2.895756, 13.955581], [9.046924, 0.346979, 14.07605], [11.777833, 17.409432, 16.539031], [12.032368, 0.346979, 16.418563], [2.901716, 2.895756, 13.955581], [3.076038, 0.346979, 14.07605], [5.806947, 17.409432, 16.539031], [6.061482, 0.346979, 16.418563], [8.79239, 17.409433, 13.955581], [8.966712, 14.860656, 14.07605], [9.405521, 14.506697, 16.539031], [11.952155, 14.860656, 16.418563], [2.821504, 17.409433, 13.955581], [2.995825, 14.860656, 14.07605], [3.434635, 14.506697, 16.539031], [5.981269, 14.860656, 16.418563]]}, "relaxed": {"symbols": ["H", "Ge", "Ge", "H", "H", "Ge", "Ge", "H", "H", "Ge", "Ge", "H", "H", "Ge", "Ge", "H", "H", "Ge", "Ge", "H", "H", "Ge", "Ge", "H", "H", "Ge", "Ge", "H", "H", "Ge", "Ge", "H", "H", "Ge", "Ge", "H", "H", "Ge", "Ge", "H", "H", "Ge", "Ge", "H", "H", "Ge", "Ge", "H", "H", "Ge", "Ge", "H", "H", "Ge", "Ge", "H", "H", "Ge", "Ge", "H", "Ge", "Se", "Ge", "Se", "Ge", "Se", "Ge", "Se", "Ge", "Se", "Ge", "Se", "Ge", "Se", "Ge", "Se", "Ge", "Se", "Ge", "Se", "Ge", "Se", "Ge", "Se", "Ge", "Se", "Ge", "Se", "Ge", "Se", "Ge", "Se", "Ge", "Se", "Ge", "Se", "Ge", "Se", "Ge", "Se", "Ge", "Se", "Ge", "Se", "Ge", "Se", "Ge", "Se"], "cell": [[11.941772, 0.0, 0.0], [2.292099, 17.416412, 0.0], [0.0, 0.0, 22.96678]], "positions": [[12.052855, 6.968953, 7.008305], [12.057732, 6.96636, 8.547061], [10.054284, 5.80197, 9.283968], [10.053348, 5.802037, 10.825696], [10.004335, 3.482546, 7.012645], [10.007973, 3.484881, 8.551789], [8.00557, 2.310532, 9.28036], [8.000176, 2.314088, 10.823141], [10.249042, 17.411231, 7.00926], [10.253178, 17.411727, 8.547896], [8.248476, 16.252106, 9.280093], [8.241892, 16.254645, 10.820549], [12.180218, 13.936505, 7.00633], [12.180879, 13.938734, 8.544741], [10.184888, 12.771527, 9.283726], [10.181791, 12.770603, 10.82582], [10.129636, 10.458137, 7.004059], [10.131139, 10.45844, 8.542322], [8.132675, 9.289896, 9.273498], [8.127012, 9.289171, 10.817431], [8.074759, 6.968583, 7.00504], [8.07483, 6.96984, 8.543585], [6.076634, 5.800823, 9.274539], [6.073844, 5.801513, 10.816968], [6.025045, 3.48444, 7.009539], [6.024325, 3.483637, 8.548341], [4.023865, 2.312636, 9.27724], [4.025905, 2.31174, 10.818027], [3.972669, -0.001442, 7.009626], [6.262386, 17.412293, 8.548203], [4.261918, 16.251579, 9.287594], [4.268341, 16.249946, 10.826976], [8.200545, 13.934164, 7.010553], [8.20002, 13.935455, 8.549397], [6.195734, 12.771084, 9.275825], [6.192385, 12.770891, 10.814037], [6.152608, 10.45433, 7.004015], [6.146667, 10.455531, 8.542218], [4.146913, 9.286309, 9.270303], [4.147436, 9.285248, 10.808212], [4.102902, 6.963889, 7.000672], [4.094968, 6.968236, 8.538575], [2.100659, 5.797498, 9.275799], [2.102349, 5.794837, 10.813244], [2.049244, 3.478868, 7.0], [2.04414, 3.484508, 8.537903], [11.992569, 2.313341, 9.281726], [11.996055, 2.307607, 10.819648], [14.23086, 17.411373, 7.002309], [11.936003, 0.003113, 8.54022], [12.23744, 16.251998, 9.287512], [12.235775, 16.251192, 10.826943], [4.21241, 13.939576, 7.008577], [4.211636, 13.937517, 8.547255], [2.215993, 12.766051, 9.288919], [2.218451, 12.769632, 10.82809], [2.15869, 10.457999, 7.006376], [2.161188, 10.45279, 8.544975], [12.10488, 9.283238, 9.285833], [12.105801, 9.287044, 10.825621], [12.400133, 14.501664, 13.311699], [12.550218, 11.946905, 13.447386], [13.000806, 11.610778, 15.916193], [3.595638, 11.960712, 15.776761], [6.437572, 14.500504, 13.304997], [6.599765, 11.944419, 13.481447], [7.035881, 11.605514, 15.947995], [9.573727, 11.957213, 15.817339], [10.007949, 11.596605, 13.349434], [10.182202, 9.042651, 13.453933], [10.624565, 8.708492, 15.926113], [1.216577, 9.060948, 15.804579], [4.064337, 11.594591, 13.317564], [4.226581, 9.047823, 13.511458], [4.664795, 8.703318, 15.96678], [7.199106, 9.05561, 15.835956], [7.639033, 8.700415, 13.365666], [7.824168, 6.146585, 13.455457], [8.264944, 5.802831, 15.929391], [10.795557, 6.157455, 15.825125], [11.262702, 5.81602, 13.368182], [11.411333, 3.262581, 13.480052], [11.868376, 2.89757, 15.937371], [2.459116, 3.248516, 15.792871], [1.689869, 8.702122, 13.351484], [1.856586, 6.15474, 13.513555], [2.30662, 5.794575, 15.964389], [4.836804, 6.153308, 15.824679], [5.280554, 5.807703, 13.351429], [5.44967, 3.253574, 13.443527], [5.884537, 2.90404, 15.917643], [8.42182, 3.250576, 15.821186], [8.870699, 2.917252, 13.356377], [9.038267, 0.357451, 13.451561], [11.778558, 17.416294, 15.918856], [0.07825, 0.351597, 15.773229], [2.90465, 2.906283, 13.316481], [3.07015, 0.35309, 13.448449], [5.805937, 17.416465, 15.920535], [6.049435, 0.350359, 15.799915], [8.79411, 17.415178, 13.332296], [8.97135, 14.854019, 13.457679], [9.417051, 14.507652, 15.929047], [11.94707, 14.866593, 15.781945], [2.823598, 17.411173, 13.302676], [2.991804, 14.857261, 13.45341], [3.446863, 14.509339, 15.923052], [5.976809, 14.865721, 15.770907]]}}, "notes_on_the_results": {"warnings": ["One barrier is too near zero for this method to settle the type of alignment."]}, "run_times": ["r²SCAN+rVV10 relaxation of a free sheet in VASP, on 8×8 k-points, 2 runs (4 atoms): 182 to 1,366 s each on 16 vCPUs (AMD EPYC, Intel Xeon).", "r²SCAN and HSE06 bands of a free sheet in VASP, on 12×12 k-points (4 atoms): 106 s on 16 vCPUs (AMD EPYC).", "r²SCAN bands of a free sheet with spin–orbit coupling in VASP, on 24×24 k-points (4 atoms): 219 s on 16 vCPUs (AMD EPYC).", "r²SCAN and HSE06 bands of a free sheet in VASP, on 12×10 k-points (4 atoms): 320 s on 16 vCPUs (AMD EPYC).", "r²SCAN bands of a free sheet with spin–orbit coupling in VASP, on 36×30 k-points (4 atoms): 1,749 s on 16 vCPUs (AMD EPYC).", "r²SCAN+rVV10 search for the stack's spacing in VASP, on 2×2 k-points (108 atoms): 6,588 s on 60 vCPUs (AMD EPYC).", "r²SCAN+rVV10 relaxation of the stack in VASP, on 2×2 k-points, 2 runs (108 atoms): 2,451 to 3,197 s each on 60 vCPUs (AMD EPYC).", "r²SCAN+rVV10 energy and dipole of the stack in VASP, on 2×2 k-points (108 atoms): 1,154 s on 60 vCPUs (AMD EPYC).", "r²SCAN+rVV10 energy and dipole of the stack's lower sheet in VASP, on 2×2 k-points (60 atoms): 1,039 s on 60 vCPUs (Intel Xeon).", "r²SCAN+rVV10 energy and dipole of the stack's upper sheet in VASP, on 2×2 k-points (48 atoms): 1,419 s on 60 vCPUs (Intel Xeon)."]}